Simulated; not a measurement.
{"formula": "GaZr3N2", "space_group": "P6_3/mmc", "property": "plasma frequency and Fermi velocity", "method": {"name": "r²SCAN", "program": "The DFT code and BoltzTraP2 26.3.1", "known_error": "In our tests on 28 metals, its plasma frequencies missed the measured ones by 13% in the median and were mostly too high, most of all in the magnets Fe and FeSn, at 1.7 and 2.6 times the measured."}, "notes": ["BoltzTraP2 interpolated the bands from 616 irreducible k-points. The sums over the Fermi surface are at 300 K, without spin–orbit coupling. The plasma frequency is Drude's, unscreened. All electrons are taken to have one mean free path λ, which isn't calculated. Correlations that make electrons heavier are left out."], "structure": {"cell": {"a": 3.24, "c": 19.42}, "sites": [["Ga", "2b", 0, 0, 0.25], ["Zr", "2a", 0, 0, 0], ["Zr", "4f", "1/3", "2/3", 0.1355], ["N", "4f", "1/3", "2/3", 0.5675]], "relaxed_in": "r²SCAN", "starting_structure": "a calculated one from the Open Quantum Materials Database"}, "values": {"plasma_frequency_eV": 2.95, "rms_fermi_velocity_1e5_m_per_s": 3.23, "resistivity_times_mean_free_path_1e-16_ohm_m2": 19.7, "lowest_plasma_frequency_eV": 2.82, "highest_plasma_frequency_eV": 3.02, "resistivity_times_mean_free_path_along_best_axis_1e-16_ohm_m2": 18.5, "resistivity_times_mean_free_path_along_worst_axis_1e-16_ohm_m2": 22.8}, "ground_state": {"method": "r²SCAN", "program": "dft", "energy_above_hull_meV_per_atom": 65, "magnetic_order": "none"}, "notes_on_the_results": {"notes": ["The plasma frequency is 3.02 eV in the ab plane and 2.82 along c, with a root mean square of 2.95.", "The resistivity times λ is 18.5 × 10⁻¹⁶ Ω m² in the ab plane and 22.8 along c, with a harmonic mean of 19.7."]}, "run_times": {"this_property": ["r²SCAN single point with band energies (12 atoms, 288 k-points, bands at 48 k-points): 15 s on 4 vCPUs (AMD EPYC).", "r²SCAN single point with band energies, 6 runs (12 atoms, 288 k-points): from 12 s (bands at 320 k-points) to 17 s (bands at 616 k-points) on 16 vCPUs, summing to 86 s.", "BoltzTraP2, band interpolation and Boltzmann transport, 4 runs (12 atoms, 7 bands): from 4 s (48 irreducible k-points) to 6 s (616 irreducible k-points) on 4 vCPUs (AMD EPYC), summing to 19 s.", "Together these used 25 vCPU-minutes."]}}